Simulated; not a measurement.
{"formula": "MnAl2Po4", "space_group": "I-42m", "property": "effective masses", "method": {"name": "r²SCAN+rVV10 without spin–orbit coupling or phonons, as the bare bands' conductivity masses, averaged over each edge's carriers at 300 K", "program": "The DFT code and BoltzTraP2 26.3.1", "known_error": "We have no test on magnets, whose masses depend strongly on the functional."}, "notes": ["A carrier's mass is the harmonic mean over directions.", "The distance to the next band is the least at one k-point, among the states within 0.1 eV of the edge.", "The moments are held in their order, which a real crystal may have lost at 300 K. Another order, even of nearly the same energy, can halve or double a heavy mass.", "The remaining notes are on the crystal's structure and ground state.", "Nearly all the compounds of Po from which the hull is built are copies of like elements' compounds, so a missing competing phase is likelier than usual.", "The ground state's two gaps alone don't show whether spin–orbit coupling has inverted the bands.", "Without spin–orbit coupling, the gap in r²SCAN+rVV10 of a compound of Pb, Bi or Po can be far wider than the real one, as it is in PbTe and Bi₂Te₃.", "With spin–orbit coupling a gap in r²SCAN+rVV10 is usually too narrow, unless the bands are inverted, so it needn't be nearer the real one than the gap without.", "r²SCAN+rVV10 can choose the wrong magnetic order, or give one to a crystal that really has none."], "caution": "Some of these results are doubtful; see the notes after them.", "values": {"electron_mass_mₑ": 0.13, "electron_masses_by_direction_mₑ": {"in the ab plane": 0.11, "along c": 0.17}, "electron_density_of_states_mass_mₑ": 0.12, "effective_density_of_conduction_states_at_300_K_per_cm3": 1.1e+18, "distance_to_the_next_conduction_band_of_its_spin_eV": 0.26, "hole_mass_mₑ": 0.68, "hole_masses_by_direction_mₑ": {"in the ab plane": 0.48, "along c": 3.8}, "hole_density_of_states_mass_mₑ": 4.9, "effective_density_of_valence_states_at_300_K_per_cm3": 2.8e+20, "distance_to_the_next_valence_band_of_its_spin_eV": 0.0}, "structure": {"cell": {"a": 6.13, "c": 12.653}, "sites": [["Mn", "2a", 0, 0, 0], ["Al", "4d", 0, 0.5, 0.25], ["Po", "8i", 0.2248, 0.2248, 0.3821]], "relaxed_in": "r²SCAN+rVV10", "starting_structure": "a guess, made by putting other elements into another crystal's structure, with its cell estimated from like compounds, by learned potentials and a fit to DFT's volumes"}, "ground_state": {"method": "r²SCAN+rVV10", "program": "dft", "energy_above_hull_meV_per_atom": 10, "magnetic_order": "antiferromagnetic"}, "notes_on_the_results": {"notes": ["Spin–orbit coupling, which is left out, takes much of r²SCAN+rVV10's gap, so the real masses may be far from these, and even several times lighter.", "The magnetic cell is twice as large as the crystal's primitive cell. That folds the bands, so the next band can be the same one, brought from another wavevector.", "The remaining notes are on the crystal's structure and ground state.", "The crystal lies 10 meV per atom above another structure of this formula, one built by analogy with a form of MnIn₂Te₄, in space group I-4."]}, "run_times": {"this_property": ["r²SCAN+rVV10 single point with band energies, 7 runs (14 atoms, 72 k-points, spin-polarised): from 36 s (bands at 1 k-point) to 18 min (bands at 320 k-points) on 16 vCPUs (Intel Xeon), summing to 63 min.", "BoltzTraP2, band interpolation and Boltzmann transport (14 atoms, 10 bands, 608 irreducible k-points): 10 s on 4 vCPUs (AMD EPYC).", "Together these used 17 vCPU-hours."]}}